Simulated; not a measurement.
{"formula": "Cs2HgMnBr6", "space_group": "Fm-3m", "property": "magnetic ground state among collinear orders", "method": {"name": "r²SCAN+U+rVV10 (U = 1.7 eV on Mn)", "program": "dft", "known_error": "On oxides and halides with a U in our tests, it told rightly whether a magnet has a net moment or is an antiferromagnet in 158 of 184, missed measured ordered moments by 0.3 μB on average, and gave an order to 10 of 11 that really have none. Its competing phases and elements may have used any of our builds. Put on one zero, their energies agreed within 0.13 meV per atom in nine of ten, but about one magnetic run in fifty ended in another state."}, "notes": ["The moments are spins alone, and a site's is that within a sphere whose radius is about 0.4 of its atom's shortest bond.", "The values with spin–orbit coupling rest on a further run, with no atom moved and the spins started along c. All the others leave it out.", "In our tests on five chlorides and bromides, the gap in r²SCAN with a U was up to 1.5 eV too narrow."], "caution": "Some of these results are doubtful; see the notes after them.", "values": {"magnetic_order": "antiferromagnetic", "kind_of_order_is_decided_in_this_method": true, "net_moment_μB_per_formula_unit": 0.0, "site_moments_μB": {"Mn": [4.5, -4.5]}, "with_spin_orbit": {"sizes_of_spin_moments_μB": {"Mn": 4.5}}, "without_it_on_the_same_k_points": {"sizes_of_spin_moments_μB": {"Mn": 4.5}}, "list_of_orders": [{"order": "the ground state's order (spins opposed in 2/3 of the Mn–Mn pairs at 7.72 Å)", "energy_meV_per_magnetic_atom": -29}, {"order": "spins opposed in half of the Mn–Mn pairs at 7.72 Å", "energy_meV_per_magnetic_atom": -20}, {"order": "parallel spins", "energy_meV_per_magnetic_atom": 0}]}, "structure": {"cell": {"a": 10.914}, "sites": [["Cs", "8c", 0.25, 0.25, 0.25], ["Hg", "4a", 0, 0, 0], ["Mn", "4b", 0.5, 0.5, 0.5], ["Br", "24e", 0.2556, 0, 0]], "relaxed_in": "r²SCAN+U+rVV10 (U = 1.7 eV on Mn)", "starting_structure": "a calculated one from the Open Quantum Materials Database"}, "ground_state": {"method": "r²SCAN+U+rVV10", "program": "dft", "energy_above_hull_meV_per_atom": 24}, "notes_on_the_results": {"notes": ["By their coarse meshes of k-points, the list's energies can be several meV off.", "Spins are opposed in 2/3 of the Mn–Mn pairs at 7.72 Å and in none at 10.91 Å. The spins form alternating (100) layers, 5.5 Å apart. With its spins parallel, the net moment is 5.00 μB per formula unit, which counts the spin outside the spheres too.", "This is the lowest state found from three collinear starts. The list's distances and energies, per Mn, are from rougher runs with fewer k-points, on the structure relaxed from parallel spins. With the full k-points, and relaxed only where that promised a gain, this state lies 29 meV per Mn below parallel spins. Relaxing this order promised next to no gain, so its structure is the one to which the parallel start relaxed. In the list, the state at 0 is a metal.", "The electrons with a U may settle in several states, and this is the lowest that a search found in this cell."]}}